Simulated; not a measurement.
{"kind": "a ferroelectric domain wall in a random alloy", "material": "Hf₀.₉₈₂Si₀.₀₁₈O₂", "phase": "the polar orthorhombic phase (Pca2₁), with its long axis a, its polar and spacer layers of oxygen stacked along b, and its polar axis c. Its non-polar parent is taken as the cubic fluorite", "condition": "on its own relaxed lattice", "wall": "180° wall on (010), with the tetragonal pattern reversed and the polar layers in register, which is locally Pbca", "domains": "B is A under the operation (a,b,−c) about a cation's site of the cubic fluorite. The tetragonal pattern is the oxygen columns' alternating shift along a.", "route": "As the wall moves, the threefold oxygens pass through the cations' plane, into the next tetrahedron along c. A layer that is half switched shears towards the monoclinic phase, and isn't counted as a form of this wall.", "method": "Plane-wave PAW DFT at 0 K, with no applied field and no zero-point energy, in the DFT code, whose builds are named with the runs below. The main method is r²SCAN+rVV10, on whose forces the structures were relaxed. The periodic cell has 168 sites and two walls, and is 35 Å long. It holds one random arrangement (number 1), with the guests spread evenly over the planes, and its lattice is the single domain's, relaxed in the host's shape. The wall's energy is the mean of four walls, from two cells in which the domains have changed places, so that the alloy's local preference for either domain cancels. One wall was then put at four places, 5.0 Å apart, which climbing elastic bands join. The learned potential PET-MAD proposed starts and steps. It relaxed 6 shaken copies of each single domain, 11 of each place of the wall and several starting paths for each band, and DFT tried the lowest. A copy of a single domain in which a row had reversed wasn't counted, though in a rich alloy one can be lower. The values in r²SCAN, PBEsol, LDA and HSE06 are single points on the main method's structures, stretched as each one's lattice of the pure host is, which tend to agree better than separate relaxations would. In a rich alloy the pure host's stretch leaves the other methods under stress. The DFT code's energies are on a shifted 2×2×1 k-mesh, at a cutoff of 540 eV (510 in HSE06). Its search for lower electronic states was on for each of those points, which were closed shells, without spin.", "numerical_checks": "One arrangement in a small cell is only a sample. Along one series of AlScN the wall's energy strayed from a smooth trend by up to about 20%. Barriers hold only for the cell that is named, since in AlN eight lone defects' effects on one changed by 100% of their mean size, on average, in a cell of twice the area.", "series": ["The 180° wall on (010), with the tetragonal pattern reversed and the polar layers in register, which is locally Pbca, moving so that the threefold oxygens pass through the cations' plane, into the next tetrahedron along c, in HfO₂ alloyed with Si, in arrangement 1, changing the share of its Hf that is replaced", "The 180° wall on (010), with the tetragonal pattern reversed and the polar layers in register, which is locally Pbca, moving so that the threefold oxygens pass through the cations' plane, into the next tetrahedron along c, in HfO₂ with about 2% of its Hf replaced, in arrangement 1, changing the guests"], "lab_check": "No measured wall energy, barrier or binding energy was found for HfO₂ or ZrO₂, so these values are unchecked. Of the first twelve 180° walls calculated in Hf₀.₅Zr₀.₅O₂, the main method's lowest is the one that is locally Pbca, which is the one that has been imaged (PMC8814215). That is a weak test, since earlier calculations agree. A preprint's line scans find more La at two of HfO₂'s walls than in the domains (arXiv:2603.15041), and our mark, set beforehand, was that La paired with a vacancy binds by over 0.05 eV at more than half of the walls. It does so at four of the six that were calculated, one of them by only 0.07 eV, and the other two give no binding, since the vacancy hops. That too is weak, as it tests only a sign, and our rule for telling a hop was settled after those runs.", "doubts": ["Some of these results are doubtful; see the notes after them."], "wall_energy_mJ_per_m2": {"r²SCAN+rVV10": -37, "r²SCAN": -21, "PBEsol": -27, "LDA": -39, "HSE06": -11}, "agreement": "The methods agree on the sign of the wall's energy, and span 72% of the largest value.", "frame": "The wall lies in the xy plane, with the domain A above it and B below, and a step moves it upwards, so that B grows. From the non-polar parent, A's cations are shifted against its anions towards +x, and B's towards −x, and at a 90° wall both towards +z as well. A row is a line of atoms along x.", "steps": [{"band": 1, "cations_beside_the_oxygens_that_move": {"Hf": 8}, "barrier_upwards_and_downwards_eV": {"r²SCAN+rVV10": [0.89, 0.826], "r²SCAN": [0.924, 0.853], "PBEsol": [0.862, 0.808], "LDA": [0.889, 0.844], "HSE06": [1.001, 0.928]}}], "in_r²SCAN+rVV10": {"lattice_Å": {"a": 5.241, "b": 5.007, "c": 5.038}, "shift_between_the_domains_as_a_share_of_the_pure_host's": 1.027, "wall's_area_in_the_cell_Å2": 52.8, "pure_host's_wall_energy_mJ_per_m2": -39, "bonds_and_charges": {"about": "An ion's neighbours are the counter-ions within 1.27 times the mean of its three shortest bonds.", "in_a_single_domain": {"O": {"least_and_most_Bader_charge": [-1.52, -1.29]}, "Hf": {"ions_by_number_of_neighbours": {"6": 2, "7": 53}, "shortest_mean_longest_bond_Å": [1.963, 2.143, 2.406], "least_and_most_Bader_charge": [2.72, 2.74]}, "Si": {"ions_by_number_of_neighbours": {"6": 1}, "shortest_mean_longest_bond_Å": [1.752, 1.858, 2.118], "least_and_most_Bader_charge": [3.3, 3.3]}}, "within_2.9_Å_of_the_walls": {"O": {"least_and_most_Bader_charge": [-1.51, -1.35]}, "Hf": {"ions_by_number_of_neighbours": {"7": 16}, "shortest_mean_longest_bond_Å": [1.989, 2.143, 2.302], "least_and_most_Bader_charge": [2.73, 2.74]}}}, "about_the_shift_between_the_domains": "It's the oxygens' travel on this route, which grows as the polar distortion weakens."}, "gap_on_the_k-mesh,_which_misses_Γ,_in_a_single_domain_and_with_the_walls_eV": {"r²SCAN+rVV10": [4.97, 4.82], "HSE06": [6.1, 5.94]}, "structure_in_r²SCAN+rVV10": {"about": "The atoms within 2.9 Å of the plane where the domains were joined, in Å.", "cell": [[5.038, 5.241, 0.0], [-5.038, 5.241, 0.0], [0.158, 0.037, 34.98]], "atoms": ["O -0.657 1.925 -2.090", "O -3.187 5.888 -2.083", "O -0.640 4.556 -2.857", "O 1.864 3.269 -2.856", "O -0.658 7.176 -2.074", "O -3.175 0.644 -2.090", "O -5.709 4.532 -2.821", "O -3.163 3.268 -2.859", "Hf -0.027 0.163 -1.112", "Hf 2.507 2.420 -1.138", "Hf 0.005 5.402 -1.123", "Hf -2.524 2.412 -1.129", "O 1.242 1.354 0.231", "O -1.275 6.482 0.259", "O 1.218 3.844 -0.193", "O 3.703 3.967 -0.099", "O 1.252 6.592 0.245", "O -1.277 1.245 0.257", "O -3.834 3.844 -0.217", "O -1.306 3.974 -0.222", "Hf -0.030 2.799 1.171", "Hf -2.582 5.049 1.138", "Hf -0.061 8.020 1.177", "Hf 2.467 5.041 1.263", "O 0.771 2.027 2.884", "O -2.058 6.003 2.883", "O 0.575 4.625 2.097", "O 3.088 3.242 2.411", "O 0.748 7.212 2.804", "O -1.790 0.715 2.863", "O -4.428 4.565 2.084", "O -1.833 3.363 2.156"]}, "notes_on_the_results": {"doubts": ["Band 2 has more humps than its images resolve, so a lower form or path may have been missed.", "Band 3 has more humps than its images resolve, so a lower form or path may have been missed."]}, "run_times": ["r²SCAN+rVV10 relaxation of the unit cell, with starts or steps proposed by the learned potential PET-MAD, and its Berry phases (12 atoms): 73 s on 8 vCPUs (AMD EPYC).", "r²SCAN+rVV10 relaxations and elastic bands of a clean wall in the DFT code, with starts or steps proposed by the learned potential PET-MAD (84 atoms): 2,595 s on 8 vCPUs (AMD EPYC).", "r²SCAN+rVV10 single points, with a search for lower electronic states (84 atoms): 558 s on 8 vCPUs (AMD EPYC).", "r²SCAN+rVV10 relaxations of the alloy's two single domains, in the DFT code, with starts or steps proposed by the learned potential PET-MAD (168 atoms): 619 s on 8 vCPUs (AMD EPYC).", "r²SCAN+rVV10 relaxations of the alloy with the wall at one place, in the DFT code, with starts or steps proposed by the learned potential PET-MAD, 5 runs (168 atoms): 252 to 518 s each on 8 vCPUs (AMD EPYC).", "r²SCAN+rVV10 elastic bands of one step of the wall, in the DFT code, with starts or steps proposed by the learned potential PET-MAD, 3 runs (168 atoms): 1,893 to 2,250 s each on 8 vCPUs (AMD EPYC).", "r²SCAN+rVV10 single points, with a search for lower electronic states (168 atoms): 1,525 s on 16 vCPUs (AMD EPYC).", "r²SCAN relaxation of the unit cell, with starts or steps proposed by the learned potential PET-MAD, and its Berry phases (12 atoms): 61 s on 8 vCPUs (AMD EPYC).", "r²SCAN single points, with a search for lower electronic states (168 atoms): 1,388 s on 16 vCPUs (AMD EPYC).", "PBEsol relaxation of the unit cell, with starts or steps proposed by the learned potential PET-MAD, and its Berry phases (12 atoms): 63 s on 8 vCPUs (AMD EPYC).", "PBEsol single points, with a search for lower electronic states (168 atoms): 337 s on 16 vCPUs (AMD EPYC).", "LDA relaxation of the unit cell, with starts or steps proposed by the learned potential PET-MAD, and its Berry phases (12 atoms): 55 s on 8 vCPUs (AMD EPYC).", "LDA single points, with a search for lower electronic states (168 atoms): 362 s on 16 vCPUs (AMD EPYC).", "HSE06 relaxation of the unit cell, with starts or steps proposed by the learned potential PET-MAD (12 atoms): 63 s on 8 vCPUs (AMD EPYC).", "HSE06 single points, with a search for lower electronic states (168 atoms): 223 s on one H200."]}